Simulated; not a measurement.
{"formula": "PbIn2S4", "space_group": "Pnma", "property": "electronic permittivity and Born charges", "method": {"name": "HSE06 perturbation theory, with the ions held, on the structure from r²SCAN", "program": "dft", "known_error": "In our tests of HSE06 on 19 crystals without moments, the electronic permittivity was typically 2% from the measured one, and at worst 35% too low."}, "notes": ["The indices and the reflectance, at normal incidence, hold well below the gap and above the vibrations, and the polarisability is by Clausius and Mossotti's relation. A single permittivity is a mean over directions, and the single index and the reflectance follow from the mean electronic permittivity. The principal indices are listed lowest first, and the birefringence is their spread.", "Tensors have x along a and y in the plane of a and b, and a Born tensor is that of the atom at its site's listed position, with a row for each direction of the field. An element's sites are numbered in the structure's order.", "The structure's stability wasn't tested in HSE06.", "The values leave out spin–orbit coupling.", "The remaining notes are on the crystal's structure and ground state.", "With spin–orbit coupling a gap in r²SCAN is usually too narrow, so it needn't be nearer the real one than the gap without."], "caution": "Some of these results are doubtful; see the notes after them.", "values": {"electronic_permittivity": 8.67, "refractive_index": 2.94, "principal_refractive_indices": [2.941, 2.946, 2.948], "birefringence": 0.008, "reflectance_below_the_gap": 0.243, "electronic_polarisability_Å3_per_formula_unit": 27.1, "electronic_permittivity_tensor": [[8.69, 0, 0], [0, 8.65, 0], [0, 0, 8.68]], "born_charges_e": [{"site": "Pb", "mean": 4.14, "tensor": [[4.42, 0, 0.14], [0, 4.19, 0], [0.28, 0, 3.81]]}, {"site": "In1", "mean": 4.09, "tensor": [[4.07, 0, 0.1], [0, 4.23, 0], [-0.41, 0, 3.95]]}, {"site": "In2", "mean": 4.01, "tensor": [[3.62, 0, -0.51], [0, 4.25, 0], [-0.33, 0, 4.15]]}, {"site": "S1", "mean": -3.15, "tensor": [[-3.22, 0, -0.68], [0, -3.48, 0], [-0.44, 0, -2.76]]}, {"site": "S2", "mean": -3.06, "tensor": [[-3.11, 0, -0.5], [0, -3.51, 0], [-0.48, 0, -2.57]]}, {"site": "S3", "mean": -3.07, "tensor": [[-2.69, 0, 0.6], [0, -3.33, 0], [0.46, 0, -3.19]]}, {"site": "S4", "mean": -2.94, "tensor": [[-3.08, 0, 0], [0, -2.35, 0], [-0.23, 0, -3.39]]}]}, "structure": {"cell": {"a": 11.902, "b": 3.867, "c": 13.746}, "sites": [["Pb", "4c", 0.2541, 0.25, 0.1621], ["In", "4c", 0.0689, 0.25, 0.3872], ["In", "4c", 0.0802, 0.25, 0.9018], ["S", "4c", 0.0882, 0.25, 0.5724], ["S", "4c", 0.2946, 0.25, 0.8363], ["S", "4c", 0.3768, 0.25, 0.528], ["S", "4c", 0.4629, 0.25, 0.2807]], "relaxed_in": "r²SCAN", "starting_structure": "a measured one from the Crystallography Open Database"}, "ground_state": {"method": "r²SCAN", "program": "dft", "energy_above_hull_meV_per_atom": 0, "magnetic_order": "none"}, "notes_on_the_results": {"notes": ["Those differ slightly, which adds to the error of any difference between the runs, and can by itself fail a check.", "The field's first k-mesh was too coarse, so HSE06's response is from a finer one.", "The remaining notes are on the crystal's structure and ground state.", "The crystal's relaxation moved far from the starting structure.", "Learned potentials relaxed some other structures of this formula and put them higher, and DFT didn't calculate them, so one may still be lower.", "Spin–orbit coupling narrows the gap in r²SCAN little, if at all. In our tests on such compounds of Pb, Bi or Po, that gap was typically 20 to 30% narrower than HSE06's, which may itself be too wide."]}, "run_times": {"this_property": ["HSE06 single point (28 atoms, 8 k-points): 32 s on 16 vCPUs (Intel Xeon).", "HSE06 DFPT permittivity and Born charges with their ground state (28 atoms, 8 k-points): 17 min on 32 vCPUs (Intel Xeon).", "r²SCAN DFPT permittivity and Born charges with their ground state (28 atoms, 8 k-points): 4.0 min on 16 vCPUs (Intel Xeon).", "r²SCAN DFPT permittivity and Born charges with their ground state (28 atoms, 24 k-points, further k-points of its own for the field's response): 4.1 min on 16 vCPUs (Intel Xeon).", "HSE06 DFPT permittivity and Born charges with their ground state (28 atoms, 32 k-points, further k-points of its own for the field's response): 7.8 min on 32 vCPUs (Intel Xeon).", "Together these used 16 vCPU-hours."]}}